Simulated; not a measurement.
{"formula": "Cu3TaS4", "space_group": "P-43m", "property": "dielectric response", "method": {"name": "r²SCAN perturbation theory, at 0 K", "program": "dft"}, "notes": ["Our six compounds of Cu had electronic permittivities 15 to 38% too high.", "The indices and the reflectance, at normal incidence, hold well below the gap and above the vibrations, and the polarisability is by Clausius and Mossotti's relation.", "Tensors have x along a and y in the plane of a and b, and a Born tensor is that of the atom at its site's listed position, with a row for each direction of the field.", "The listed frequencies are harmonic, at Γ and transverse, with each degenerate set given once. Stability away from Γ wasn't calculated.", "The static permittivity is for a cell that keeps its shape, so it leaves out any part from a piezoelectric strain.", "The values leave out spin–orbit coupling.", "The remaining notes are on the crystal's structure and ground state.", "r²SCAN puts Cu's and Ag's filled d levels too high, so such a compound's gap is typically 0.6 to 1.1 eV too narrow, and can close."], "caution": "Some of these results are doubtful; see the notes after them.", "structure": {"cell": {"a": 5.493}, "sites": [["Cu", "3c", 0, 0.5, 0.5], ["Ta", "1b", 0.5, 0.5, 0.5], ["S", "4e", 0.2576, 0.2576, 0.2576]], "relaxed_in": "r²SCAN", "starting_structure": "a calculated one from the Materials Project"}, "values": {"static_permittivity": 6.1, "electronic_permittivity": 5.81, "ionic_permittivity": 0.29, "refractive_index": 2.41, "principal_refractive_indices": [2.411, 2.411, 2.411], "birefringence": 0.0, "reflectance_below_the_gap": 0.171, "electronic_polarisability_Å3_per_formula_unit": 24.4, "static_permittivity_tensor": [[6.1, 0, 0], [0, 6.1, 0], [0, 0, 6.1]], "electronic_permittivity_tensor": [[5.81, 0, 0], [0, 5.81, 0], [0, 0, 5.81]], "born_charges_e": [{"site": "Cu", "mean": 0.27, "tensor": [[-0.01, 0, 0], [0, 0.41, 0], [0, 0, 0.41]]}, {"site": "Ta", "mean": 2.21}, {"site": "S", "mean": -0.76, "tensor": [[-0.76, -0.43, -0.43], [-0.43, -0.76, -0.43], [-0.43, -0.43, -0.76]]}], "infrared_active_frequencies_cm-1": [116, 181, 241, 413], "permittivity_that_each_adds": [0.0, 0.0, 0.05, 0.24], "other_optical_frequencies_cm-1": [85, 226, 269, 420], "highest_polar_longitudinal_frequency_cm-1": 422}, "measured": ["Measured on TaCu3S4 (P-43m): highest zone-centre phonon 413 cm⁻¹ (nanostructure, Raman).", "Measured on TaCu3S4 (P-43m): refractive index 2.19 (film, at 852 nm, optical interference fringes).", "Measured on TaCu3S4 (P-43m): refractive index 2.45 (film, at 477 nm, optical interference fringes)."], "ground_state": {"method": "r²SCAN", "program": "dft", "energy_above_hull_meV_per_atom": 0, "magnetic_order": "none"}, "notes_on_the_results": {"notes": ["The k-mesh may be coarse for the vibrations. It wasn't refined further, since a small error in their forces would change the static permittivity by under 4%.", "Of the 0.29 that the ions add to the mean permittivity, 0.24 comes from the vibration at 413 cm⁻¹ (kinetic energy 81% S and 17% Ta) and 0.05 from that at 241 cm⁻¹ (79% S and 19% Cu). The polar vibrations' mean frequency, weighted by what each adds and taken over inverse squares, is 361 cm⁻¹.", "The lowest optical vibration's kinetic energy is 90% Cu, and the highest one's 100% S."], "on_the_method": {"known_error": "In our tests against measurements, in r²SCAN, electronic permittivities over 5, in transition metals' compounds, were typically 16% too high (12 crystals), and static ones under 20 in those compounds were 13% off (10, mostly measured at room temperature)."}}, "run_times": {"this_property": ["r²SCAN DFPT Γ-point phonons, permittivity and Born charges with their ground state (8 atoms, 5×5×5 k-mesh, further k-points of its own for the field's response): 19 s on 16 vCPUs (AMD EPYC)."]}}